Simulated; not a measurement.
{"formula": "C7H3Br2NO", "space_group": "P-1", "property": "refractive index and optical absorption", "method": {"name": "r²SCAN+rVV10 by independent particles, moved to HSE06's gap, without excitons, local fields, phonons or spin–orbit coupling", "program": "dft", "known_error": "In our tests on three crystals of molecules or rare-gas atoms the refractive index was 6 to 9% too high, partly because their relaxed cells are denser than the measured ones."}, "notes": ["Local fields, which are strong in a molecule or a molecular ion, would lower the index most along its bonds, and can halve the birefringence, though they hardly changed a carbonate's.", "The onsets rest on HSE06's gap, which is too narrow in such crystals, and leave out excitons, which lower a real edge and so take back much of that error, or reverse it. In our two tests, that gap lay 0.3 and 0.4 eV above the measured edge of absorption.", "Coordinates of k are in the reciprocal axes of the conventional cell.", "The remaining notes are on the crystal's structure and ground state.", "In a crystal of molecules, the gap in r²SCAN+rVV10 was typically 35 to 45% narrower than by G₀W₀ in our tests."], "structure": {"cell": {"a": 8.075, "b": 9.014, "c": 11.551, "alpha": 95.13, "beta": 108.1, "gamma": 106.93}, "sites": [["C", "2i", 0.1205, 0.2348, 0.4469], ["C", "2i", 0.1239, 0.4159, 0.62], ["C", "2i", 0.1595, 0.1043, 0.4073], ["C", "2i", 0.1648, 0.2846, 0.5745], ["C", "2i", 0.2327, 0.6222, 0.0715], ["C", "2i", 0.2426, 0.0208, 0.4907], ["C", "2i", 0.247, 0.2038, 0.6606], ["C", "2i", 0.2635, 0.4905, 0.0193], ["C", "2i", 0.2611, 0.6566, 0.1964], ["C", "2i", 0.2842, 0.0738, 0.6177], ["C", "2i", 0.3306, 0.3968, 0.0997], ["C", "2i", 0.3288, 0.5603, 0.2736], ["C", "2i", 0.3655, 0.4302, 0.2255], ["C", "2i", 0.3673, 0.601, 0.4028], ["H", "2i", 0.0544, 0.2969, 0.3812], ["H", "2i", 0.1832, 0.5213, 0.8507], ["H", "2i", 0.2344, 0.7575, 0.2347], ["H", "2i", 0.2793, 0.2424, 0.7589], ["H", "2i", 0.3279, 0.8435, 0.5116], ["H", "2i", 0.4212, 0.3585, 0.2866], ["O", "2i", 0.2303, 0.4489, 0.8987], ["O", "2i", 0.2762, 0.8958, 0.4458], ["N", "2i", 0.0923, 0.5206, 0.6632], ["N", "2i", 0.4003, 0.6404, 0.508], ["Br", "2i", 0.0964, 0.0307, 0.2357], ["Br", "2i", 0.1502, 0.7547, 0.9655], ["Br", "2i", 0.3666, 0.2158, 0.0306], ["Br", "2i", 0.3891, 0.9585, 0.731]], "relaxed_in": "r²SCAN+rVV10", "starting_structure": "a measured one from the Crystallography Open Database"}, "values": {"refractive_index_at_long_wavelengths": 1.89, "electronic_permittivity": 3.57, "refractive_index_at_589_nm": 1.95, "refractive_index_at_589_nm_by_polarisation": {"at 36° from a": 1.57, "at 41° from b": 2.07, "at 40° from c": 2.16}, "birefringence_at_long_wavelengths": 0.521, "birefringence_at_589_nm": 0.593, "abbe_number": 19, "onset_of_direct_absorption_at_1_per_μm_eV": 4.34, "onset_above_band_gap_eV": 0.05, "onset_of_direct_absorption_at_10_per_μm_eV": 4.38, "direct_absorption_at_589_nm_per_μm": 0, "efficiency_of_an_ideal_solar_cell_0.5_μm_thick_by_direct_absorption_percent": 0.0}, "ground_state": {"method": "r²SCAN+rVV10", "program": "dft", "energy_above_hull_meV_per_atom": 332, "magnetic_order": "none"}, "notes_on_the_results": {"notes": ["Every transition is moved up by 0.78 eV, which makes the least direct gap 4.34 eV, as in HSE06. The band gap in HSE06 is 4.28 eV, and without phonons nothing is absorbed between the two.", "The transition across r²SCAN+rVV10's least direct gap, at a point near k = (0.2, 0, −0.11), is weak: its Kane energy 2|p|²/m is 0.53 eV, as a mean over polarisations. That is summed over the 2 transitions within about 0.03 eV of the lowest. The first transition at that point whose mean Kane energy is 1 eV or more lies 0.28 eV higher. But absorption is strong just above that gap, so the transition across the least direct gap doesn't describe the edge.", "Some polarisation reaches 1 per μm at 4.34 eV, and at 4.50 eV all of them do, a spread of 0.16 eV. The first polarisation lies at 15° from c and the last at 40° from a, 85° apart.", "Up to 11 eV, the mean ε₂, smoothed by 0.1 eV, has peaks of 6.8 at 4.7 eV and 2.9 at 8.5 eV."]}, "run_times": {"this_property": ["HSE06 single point with band energies (56 atoms, 12 k-points, bands at 8 k-points): 60 s on 32 vCPUs (Intel Xeon).", "r²SCAN+rVV10 single point with independent-particle optics (56 atoms, 24 k-points, 274 bands, k·p interpolation between the k-points): 89 s on 16 vCPUs (Intel Xeon).", "r²SCAN+rVV10 single point with independent-particle optics (56 atoms, 24 k-points, 1 k-point for the optics, 94 empty bands): 70 s on 16 vCPUs (Intel Xeon).", "Together these used 74 vCPU-minutes."]}}